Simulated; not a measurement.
{"formula": "In2MoSbO8", "space_group": "Cmmm", "property": "lattice thermal conductivity", "of": {"temperature_K": 300}, "method": {"name": "the phonons' Boltzmann equation with three-phonon, four-phonon and isotope scattering but none by spins, and wave-like tunnelling between branches, on forces from r²SCAN+U", "program": "The DFT code, phono3py 4.13 and FourPhonon 1.3, with our own scripts for the force constants", "known_error": "In our test of r²SCAN near 300 K on 44 crystals that are bonded in three dimensions, it lay typically 13% above single crystals' measured values and 50% above polycrystals', and one in ten was off by a factor of 2. None of those was a metal or a magnet, or held hydrogen."}, "notes": ["The conductivity is a mean over directions, for the perfect lattice as it is at 0 K, whether or not that survives to this temperature.", "The force constants were fitted to the forces in 58 randomly displaced supercells, with Born charges found by perturbation theory with PBEsol+U, on the crystal as relaxed in that, with a U of 4.38 eV on Mo.", "The strongest bonds set the cubic forces' share, which says little of a loosely held atom.", "The carriers' medians are weighted by the heat that each mode carries, and that of the free path needn't be the product of the other two. These medians follow whichever modes still carry the heat, so more scattering can raise them.", "The carriers' speed along a direction is only its part that way, and the figures that name no direction are of the mean.", "Branches are counted from the lowest at each wavevector.", "The phonons' mesh has 686 wavevectors, and a listed mode's share of the heat is that of all its equivalent wavevectors together. The modes nearest Γ also stand for the longer waves that the mesh misses, so their shares, and those of the lowest frequencies, depend on the mesh.", "Tunnelling between branches is in the conductivity, and is left out of the shares of the heat and of the medians.", "The crystal is taken as perfectly ordered, and any mixing of its elements on one kind of site, as in a solid solution, would usually lower the conductivity, and greatly if their masses differ widely.", "The heat capacity and the diffusivity too are the vibrations' alone.", "Wavevectors q are in the reciprocal axes of the conventional cell.", "The values leave out spin–orbit coupling.", "The remaining notes are on the crystal's structure and ground state.", "The gap in r²SCAN+U may be too narrow, but a U on Mo or W can also open a gap in a crystal that is really a metal.", "r²SCAN+U can choose the wrong magnetic order, or give one to a crystal that really has none.", "A U can give moments to a compound with one d electron that really has none, as it does the metal SrVO₃, and VO₂, whose ions really pair."], "structure": {"cell": {"a": 6.654, "b": 6.857, "c": 6.404}, "sites": [["In", "4k", 0, 0, 0.2505], ["Mo", "2b", 0.5, 0, 0], ["Sb", "2c", 0.5, 0, 0.5], ["O", "4g", 0.2155, 0, 0], ["O", "4h", 0.2077, 0, 0.5], ["O", "8n", 0, 0.3176, 0.2501]], "relaxed_in": "r²SCAN+U (U = 2.7 eV on Mo)", "starting_structure": "a calculated one from the Alexandria database"}, "values": {"conductivity_W_per_m_K": 24, "conductivity_by_axis_W_per_m_K": {"a": 25, "b": 15, "c": 32}, "isotopically_pure_conductivity_W_per_m_K": 24, "conductivity_in_100_nm_grains_W_per_m_K": 14, "conductivity_by_axis_within_one_100_nm_grain_W_per_m_K": {"a": 14, "b": 9.1, "c": 19}, "frequency_below_which_heat_is_carried_in_100_nm_grains_cm-1": {"50%": 120, "90%": 253}, "percent_of_heat_by_the_lowest_three_branches_in_100_nm_grains": 48, "lattice_thermal_diffusivity_mm2_per_s": 9.4, "isochoric_heat_capacity_MJ_per_m3_K": 2.56, "heat_carriers": {"median_free_path_nm": 57, "median_speed_km_per_s": 3.6, "median_lifetime_ps": 14, "percent_of_heat_capacity_that_carries_half_the_heat": 2.0}, "heat_carriers_along_the_best_direction": {"median_speed_km_per_s": 3.2, "median_lifetime_ps": 12, "percent_of_heat_capacity_that_carries_half_the_heat": 1.4}, "heat_carriers_along_the_worst_direction": {"median_speed_km_per_s": 2.8, "median_lifetime_ps": 13, "percent_of_heat_capacity_that_carries_half_the_heat": 0.88}, "frequency_below_which_heat_is_carried_cm-1": {"50%": 89, "90%": 220}, "percent_of_heat_by_frequency_cm-1": {"0 to 50": 19, "50 to 100": 37, "100 to 150": 22, "150 to 200": 10, "200 to 250": 6, "250 to 300": 3, "over 300": 3}, "percent_of_heat_by_branch": {"1": 25, "2": 22, "3": 17, "4": 4, "5": 6, "6": 4, "7 to 36": 21}, "modes_that_carry_the_most_heat": [{"branch": 3, "at": "q = (0, 0, 1/7)", "equivalent_wavevectors": 2, "frequency_cm-1": 59, "speed_km_per_s": 7.8, "lifetime_ps": 55, "percent_of_heat": 2.2}, {"branch": 3, "at": "q = (1/7, 1/7, 1/7)", "equivalent_wavevectors": 8, "frequency_cm-1": 86, "speed_km_per_s": 7.2, "lifetime_ps": 22, "percent_of_heat": 2.2}, {"branch": 2, "at": "q = (1/7, 0, 0)", "equivalent_wavevectors": 2, "frequency_cm-1": 31, "speed_km_per_s": 4.1, "lifetime_ps": 170, "percent_of_heat": 1.8}, {"branch": 3, "at": "q = (1/7, 1/7, 0)", "equivalent_wavevectors": 4, "frequency_cm-1": 62, "speed_km_per_s": 7.1, "lifetime_ps": 33, "percent_of_heat": 1.8}, {"branch": 3, "at": "q = (1/7, 0, 1/7)", "equivalent_wavevectors": 4, "frequency_cm-1": 81, "speed_km_per_s": 7.6, "lifetime_ps": 26, "percent_of_heat": 1.6}, {"branch": 2, "at": "q = (0, 1/7, 0)", "equivalent_wavevectors": 2, "frequency_cm-1": 22, "speed_km_per_s": 3.0, "lifetime_ps": 290, "percent_of_heat": 1.6}, {"branch": 1, "at": "q = (0, 1/7, 1/7)", "equivalent_wavevectors": 4, "frequency_cm-1": 35, "speed_km_per_s": 3.8, "lifetime_ps": 100, "percent_of_heat": 1.6}, {"branch": 1, "at": "q = (0, 0, 1/7)", "equivalent_wavevectors": 2, "frequency_cm-1": 24, "speed_km_per_s": 3.2, "lifetime_ps": 230, "percent_of_heat": 1.6}], "heat_capacity_weighted_anharmonic_linewidth_percent_of_frequency": 1.2, "cubic_forces_at_classical_thermal_displacements_percent_of_harmonic": 14, "four_phonon_percent_of_heat_carrying_phonons_scattering": 6, "tunnelling_percent_of_conductivity": 2}, "ground_state": {"method": "r²SCAN+U", "program": "dft", "energy_above_hull_meV_per_atom": 6, "magnetic_order": "antiferromagnetic"}, "notes_on_the_results": {"notes": ["The forces are those of the antiferromagnetic state that was calculated, at 0 K. Its spins or orbitals then have less symmetry than the crystal, so the fit averages the force constants over their domains, and misses the harmonic forces by 1.0%. Heat that the spins carry is left out, and so is their scattering of phonons. That scattering would lower the lattice's part, above all where the spins are disordered. In our test at 300 K, MnF₂, MnO and MnTe, and NiO and Fe₂O₃ with a U, came out at 0.7 to 1.4 times their measured conductivities, but Cr₂O₃ at 3.4 times.", "The conductivity would be 7% higher without four-phonon scattering, and 1% higher in the relaxation-time approximation.", "Our own correction for the longest sound waves, which phono3py's mesh samples poorly, gives 11% of the conductivity.", "The grains' walls are taken to scatter every phonon. The conductivity in grains includes 0.45 W/(m K) of tunnelling, which was calculated again with the walls' scattering added to the modes' widths. The values by axis within one grain include tunnelling.", "By the fitted force constants, the lowest optical mode at Γ is 113 cm⁻¹, moving the atoms mostly along a, with 92% of its kinetic energy on In; and the lowest mode of the waves that double the cell, at the zone-boundary point q = (1, 0, 0), is 66 cm⁻¹, moving the atoms mostly along a, with 49% of its kinetic energy on In, 22% on Sb, 18% on Mo and 12% on O. A mode can be low because its atoms are heavy, so these shares needn't show which atom is held most loosely.", "A separate calculation of its harmonic spectrum, by frozen waves, found no imaginary mode at its own wavevectors."]}, "run_times": {"this_property": ["Drawing of randomly displaced supercells: 2 s on 4 vCPUs (AMD EPYC).", "r²SCAN+U single point, 62 runs (spin-polarised): from 15 s (96 atoms, 2 k-points) to 79 s (120 atoms, 6 k-points) on 16 vCPUs (AMD EPYC), summing to 32 min.", "PBEsol+U single point, 4 runs (24 atoms, spin-polarised): from 9 s (16 k-points, light settings) to 19 s (32 k-points) on 4 vCPUs (AMD EPYC), summing to 58 s.", "PBEsol+U single point (24 atoms, 128 k-points, spin-polarised): 15 s on 16 vCPUs (AMD EPYC).", "PBEsol+U search for the lowest filling of the orbitals, 2 runs (24 atoms, 12 k-points, spin-polarised, light settings): 6 to 29 s each on 4 vCPUs (AMD EPYC).", "PBEsol+U relaxation (24 atoms, 32 k-points, spin-polarised, 6 steps): 13 s on 16 vCPUs (AMD EPYC).", "PBEsol+U single point with band energies, 2 runs (24 atoms, 128 k-points, spin-polarised): 18 s (bands at 5 k-points) and 32 s (bands at 93 k-points) on 16 vCPUs (AMD EPYC).", "PBEsol+U DFPT permittivity and Born charges with their ground state (24 atoms, 54 k-points, further k-points of its own for the field's response, spin-polarised): 27 s on 16 vCPUs (AMD EPYC).", "phono3py and FourPhonon, phonon Boltzmann transport with three-phonon scattering and randomly sampled four-phonon processes, after a fit of force constants to given forces (12 atoms, 686 three-phonon q-points): 3.9 min on 16 vCPUs (AMD EPYC).", "Together these used 10 vCPU-hours."]}}